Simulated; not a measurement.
{"series": "on hydroxylated monoclinic HfO₂(001), with 7.6 bridging OH per nm²: SiH(NMe₂)₃ loses one NMe₂ after another, the first as it arrives from the gas", "what_changes": "the number of ligands already lost", "about": "These values are gathered from the members' own records, and the series may have further members that aren't given here. A pair of members is compared in the methods that have both. The methods disagree on it if two put it in opposite orders, each by more than any stated margin, and it's otherwise too close to tell if one is within that margin. Signs are counted likewise. A percentage is null where the mean size is within the margin. Agreement between methods doesn't show that they're right.", "quantities": [{"quantity": "the barrier from the lowest earlier minimum on the surface to the saddle, in eV", "methods_and_checks": ["Plane-wave PAW DFT on slabs in VASP 6.6.1, with no zero-point terms. A learned potential proposed the structures, r²SCAN+rVV10 converged them, and any other method is a single point on those. This sort of step missed our check against measurements. Against 4 measured apparent activation energies, of silanes with silica's OH and of water with Al–CH₃, with zero-point terms added, r²SCAN+rVV10 was off by 0.27 eV on average (31% of their mean size), and too low in 2. On the same structures the error was 0.26 eV (30%) in HSE06-D3(BJ), 0.28 eV (33%) in rev-vdW-DF2, 0.48 eV (56%) in RPBE. Of 5 differences over 0.3 eV between those cases, r²SCAN+rVV10 had the right sign in 3, and was off by 0.45 eV (55%) on average. One reference was measured in supercritical CO₂, and one is our slope through two measured rates. No barrier of a metal precursor, or on a nitride, was checked. As a rough test of energies, one molecule's ligand exchanges in r²SCAN+rVV10 released this share of a whole cycle's measured heat, which includes the film's condensation: 72% for Al₂O₃. These checks, and any counts of repeated searches, are from calculations in our DFT code, another code. On our DFT code's structures for 81 cases, VASP's barriers and energies differed from that code's by a mean 0.016 eV in r²SCAN+rVV10 (1.4% of their mean size), by 0.009 eV or less in HSE06-D3(BJ) and RPBE (under 1%), and by 0.031 eV in rev-vdW-DF2 (3%). In the 38 quickest of 64 cases that were repeated whole, r²SCAN+rVV10's values differed by a median 0.013 eV (1%). But three of those searches ended with another path or site, and had values up to fourfold, or 1.5 eV, apart. RPBE has no dispersion term, so can put a state that dispersion binds, as it does a large adsorbed molecule, far too high. The methods' agreement is therefore also counted without it."], "members": [{"member": "0", "note": "Its own record lists a doubt. Its largest rise ends at a product far above its lowest.", "r²SCAN+rVV10": 0.21, "HSE06-D3(BJ)": 0.22, "rev-vdW-DF2": 0.23, "RPBE": 0.64}, {"member": "1", "note": "Its own record lists a doubt. Its largest rise ends at a product far above its lowest.", "r²SCAN+rVV10": 0.86, "HSE06-D3(BJ)": 0.74, "rev-vdW-DF2": 0.82, "RPBE": 0.7}], "agreement": {"margin": 0.03, "all methods but RPBE": {"on_each_member's_sign": {"agree": 2, "disagree": 0}, "on_each_pair's_order": {"agree": 1, "disagree": 0}}, "all methods": {"on_each_member's_sign": {"agree": 2, "disagree": 0}, "on_each_pair's_order": {"agree": 1, "disagree": 0}}, "HSE06-D3(BJ) against r²SCAN+rVV10": {"on_each_member's_sign": {"agree": 2, "disagree": 0}, "on_each_pair's_order": {"agree": 1, "disagree": 0}, "mean_difference": -0.055, "mean_absolute_difference_as_percent_of_the_mean_size": 12.1, "mean_absolute_difference_in_changes_between_members_as_percent_of_their_mean_size": 20.0}, "rev-vdW-DF2 against r²SCAN+rVV10": {"on_each_member's_sign": {"agree": 2, "disagree": 0}, "on_each_pair's_order": {"agree": 1, "disagree": 0}, "mean_difference": -0.01, "mean_absolute_difference_as_percent_of_the_mean_size": 5.6, "mean_absolute_difference_in_changes_between_members_as_percent_of_their_mean_size": 9.2}, "RPBE against r²SCAN+rVV10": {"on_each_member's_sign": {"agree": 2, "disagree": 0}, "on_each_pair's_order": {"agree": 1, "disagree": 0}, "mean_difference": 0.135, "mean_absolute_difference_as_percent_of_the_mean_size": 55.1, "mean_absolute_difference_in_changes_between_members_as_percent_of_their_mean_size": 90.8}}}, {"quantity": "the largest rise on the whole way from the reactants to the products, any desorption included, in eV", "methods_and_checks": ["Plane-wave PAW DFT on slabs in VASP 6.6.1, with no zero-point terms. A learned potential proposed the structures, r²SCAN+rVV10 converged them, and any other method is a single point on those. This sort of step missed our check against measurements. Against 4 measured apparent activation energies, of silanes with silica's OH and of water with Al–CH₃, with zero-point terms added, r²SCAN+rVV10 was off by 0.27 eV on average (31% of their mean size), and too low in 2. On the same structures the error was 0.26 eV (30%) in HSE06-D3(BJ), 0.28 eV (33%) in rev-vdW-DF2, 0.48 eV (56%) in RPBE. Of 5 differences over 0.3 eV between those cases, r²SCAN+rVV10 had the right sign in 3, and was off by 0.45 eV (55%) on average. One reference was measured in supercritical CO₂, and one is our slope through two measured rates. No barrier of a metal precursor, or on a nitride, was checked. As a rough test of energies, one molecule's ligand exchanges in r²SCAN+rVV10 released this share of a whole cycle's measured heat, which includes the film's condensation: 72% for Al₂O₃. These checks, and any counts of repeated searches, are from calculations in our DFT code, another code. On our DFT code's structures for 81 cases, VASP's barriers and energies differed from that code's by a mean 0.016 eV in r²SCAN+rVV10 (1.4% of their mean size), by 0.009 eV or less in HSE06-D3(BJ) and RPBE (under 1%), and by 0.031 eV in rev-vdW-DF2 (3%). In the 38 quickest of 64 cases that were repeated whole, r²SCAN+rVV10's values differed by a median 0.013 eV (1%). But three of those searches ended with another path or site, and had values up to fourfold, or 1.5 eV, apart. RPBE has no dispersion term, so can put a state that dispersion binds, as it does a large adsorbed molecule, far too high. The methods' agreement is therefore also counted without it."], "members": [{"member": "0", "note": "Its own record lists a doubt. Its largest rise ends at a product far above its lowest.", "r²SCAN+rVV10": 1.35, "HSE06-D3(BJ)": 1.27, "rev-vdW-DF2": 1.31, "RPBE": 1.29}, {"member": "1", "note": "Its own record lists a doubt. Its largest rise ends at a product far above its lowest.", "r²SCAN+rVV10": 1.04, "HSE06-D3(BJ)": 0.99, "rev-vdW-DF2": 0.92, "RPBE": 0.7}], "agreement": {"margin": 0.03, "all methods but RPBE": {"on_each_member's_sign": {"agree": 2, "disagree": 0}, "on_each_pair's_order": {"agree": 1, "disagree": 0}}, "all methods": {"on_each_member's_sign": {"agree": 2, "disagree": 0}, "on_each_pair's_order": {"agree": 1, "disagree": 0}}, "HSE06-D3(BJ) against r²SCAN+rVV10": {"on_each_member's_sign": {"agree": 2, "disagree": 0}, "on_each_pair's_order": {"agree": 1, "disagree": 0}, "mean_difference": -0.065, "mean_absolute_difference_as_percent_of_the_mean_size": 5.4, "mean_absolute_difference_in_changes_between_members_as_percent_of_their_mean_size": 9.7}, "rev-vdW-DF2 against r²SCAN+rVV10": {"on_each_member's_sign": {"agree": 2, "disagree": 0}, "on_each_pair's_order": {"agree": 1, "disagree": 0}, "mean_difference": -0.08, "mean_absolute_difference_as_percent_of_the_mean_size": 6.7, "mean_absolute_difference_in_changes_between_members_as_percent_of_their_mean_size": 25.8}, "RPBE against r²SCAN+rVV10": {"on_each_member's_sign": {"agree": 2, "disagree": 0}, "on_each_pair's_order": {"agree": 1, "disagree": 0}, "mean_difference": -0.2, "mean_absolute_difference_as_percent_of_the_mean_size": 16.7, "mean_absolute_difference_in_changes_between_members_as_percent_of_their_mean_size": 90.3}}}, {"quantity": "the reaction energy, in eV", "methods_and_checks": ["Plane-wave PAW DFT on slabs in VASP 6.6.1, with no zero-point terms. A learned potential proposed the structures, r²SCAN+rVV10 converged them, and any other method is a single point on those. This sort of step missed our check against measurements. Against 4 measured apparent activation energies, of silanes with silica's OH and of water with Al–CH₃, with zero-point terms added, r²SCAN+rVV10 was off by 0.27 eV on average (31% of their mean size), and too low in 2. On the same structures the error was 0.26 eV (30%) in HSE06-D3(BJ), 0.28 eV (33%) in rev-vdW-DF2, 0.48 eV (56%) in RPBE. Of 5 differences over 0.3 eV between those cases, r²SCAN+rVV10 had the right sign in 3, and was off by 0.45 eV (55%) on average. One reference was measured in supercritical CO₂, and one is our slope through two measured rates. No barrier of a metal precursor, or on a nitride, was checked. As a rough test of energies, one molecule's ligand exchanges in r²SCAN+rVV10 released this share of a whole cycle's measured heat, which includes the film's condensation: 72% for Al₂O₃. These checks, and any counts of repeated searches, are from calculations in our DFT code, another code. On our DFT code's structures for 81 cases, VASP's barriers and energies differed from that code's by a mean 0.016 eV in r²SCAN+rVV10 (1.4% of their mean size), by 0.009 eV or less in HSE06-D3(BJ) and RPBE (under 1%), and by 0.031 eV in rev-vdW-DF2 (3%). In the 38 quickest of 64 cases that were repeated whole, r²SCAN+rVV10's values differed by a median 0.013 eV (1%). But three of those searches ended with another path or site, and had values up to fourfold, or 1.5 eV, apart. RPBE has no dispersion term, so can put a state that dispersion binds, as it does a large adsorbed molecule, far too high. The methods' agreement is therefore also counted without it."], "members": [{"member": "0", "note": "Its own record lists a doubt. Its largest rise ends at a product far above its lowest.", "r²SCAN+rVV10": -1.42, "HSE06-D3(BJ)": -1.5, "rev-vdW-DF2": -1.21, "RPBE": -0.03}, {"member": "1", "note": "Its own record lists a doubt. Its largest rise ends at a product far above its lowest.", "r²SCAN+rVV10": 0.24, "HSE06-D3(BJ)": 0.09, "rev-vdW-DF2": 0.17, "RPBE": -0.91}], "agreement": {"margin": 0.03, "all methods but RPBE": {"on_each_member's_sign": {"agree": 2, "disagree": 0}, "on_each_pair's_order": {"agree": 1, "disagree": 0}}, "all methods": {"on_each_member's_sign": {"agree": 0, "disagree": 1, "too_close_to_tell": 1}, "on_each_pair's_order": {"agree": 0, "disagree": 1}}, "HSE06-D3(BJ) against r²SCAN+rVV10": {"on_each_member's_sign": {"agree": 2, "disagree": 0}, "on_each_pair's_order": {"agree": 1, "disagree": 0}, "mean_difference": -0.115, "mean_absolute_difference_as_percent_of_the_mean_size": 13.9, "mean_absolute_difference_in_changes_between_members_as_percent_of_their_mean_size": 4.2}, "rev-vdW-DF2 against r²SCAN+rVV10": {"on_each_member's_sign": {"agree": 2, "disagree": 0}, "on_each_pair's_order": {"agree": 1, "disagree": 0}, "mean_difference": 0.07, "mean_absolute_difference_as_percent_of_the_mean_size": 16.9, "mean_absolute_difference_in_changes_between_members_as_percent_of_their_mean_size": 16.9}, "RPBE against r²SCAN+rVV10": {"on_each_member's_sign": {"agree": 0, "disagree": 1, "too_close_to_tell": 1}, "on_each_pair's_order": {"agree": 0, "disagree": 1}, "mean_difference": 0.12, "mean_absolute_difference_as_percent_of_the_mean_size": 153.0, "mean_absolute_difference_in_changes_between_members_as_percent_of_their_mean_size": 153.0}}}]}